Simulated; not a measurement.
{"material": "BaCuSn2", "space_group": "Cmcm (63)", "method": "Plane-wave PAW DFT in our DFT code, on a perfect, fully ordered crystal, which may really be disordered, or stable only at another pressure or temperature. The main method, r²SCAN, relaxed it at 0 K within its space group, and searched its primitive cell for a lower electronic or magnetic state. Its Fermi surface is in r²SCAN, PBEsol, LAK (the meta-GGA of Lebeda, Aschebrock and Kümmel), HSE06 and r²SCAN with spin–orbit coupling, all from that structure and any moments, with no further search. Spin–orbit coupling is left out unless it's named. The interpolated bands were cut into sheets at a row of energies, for a thermal mean at 295 K, and Chambers's formula was summed over the electrons' semiclassical orbits on them, without magnetic breakdown. Except in any section on phonons, the scattering isn't calculated. Every state is assumed to have either the same mean free path λ or the same relaxation time, whose size then cancels from the weak-field Hall coefficient. In r²SCAN, PBEsol, LAK, HSE06 and r²SCAN with spin–orbit coupling the sheets are the program's coarser ones, since the run with the usual ones failed. The Hall tensors for assumed scattering in r²SCAN, PBEsol, LAK, HSE06 and r²SCAN with spin–orbit coupling, at 295 K, and any bands' parts of them, come instead from further runs, in which our own code summed the weak-field limit of Chambers's formula over the sheets' triangles, with no orbits. Those sheets were cut at the usual accuracy, though in PBEsol, LAK, HSE06 and r²SCAN with spin–orbit coupling without the program's optional refinement.", "definitions": "The Hall tensor R is that of E = (R B) × J, and is negative for electrons. Its mean is a third of its trace. The Hall density is 1/|eR|, from that mean, and counts the carriers only for a single round pocket. ρλ is the resistivity times an equal path, and its mean is that of the mean conductivity. The Hall mobility is the size of the mean R over the mean resistivity, so in an anisotropic metal it mixes directions. It's left out where the anisotropy is extreme, or puts it above the mobility for every choice of axes. The ballistic conductance is per area of the named plane. x lies along a, y in the plane of a and b, and z at right angles to both.", "tests": "Our tests, as shares of a Hall tensor's largest component (or of 0.5e-10 m³/C, if that is more), for assumed scattering: in the main method, finer meshes and sheets moved about 4,000 metals' tensors at 0 K by a median 0.3%, about one in 100 by over 10%, and the worst by 56%. Our own sum over the triangles stands in for the orbits where the usual sheets failed, where ρλ differs over tenfold between directions, or where the tensors at 0 and 295 K lie very far apart. In PBEsol, VASP with BoltzTraP2 repeated 131 cells of up to 8 atoms within a median 2.5% for equal paths and 5% for equal times, though a tenth were over about 20% off, and the worst 73%. The finer settings moved the mean transverse magnetoresistance at 100 T nm by a median 0.3% of itself and up to 20%, where it's over 0.001%. HSE06's k-mesh is twice as coarse as the others', and neither it nor the phonons' meshes were tested.", "lab_check": "Our Hall coefficients missed their lab check, which was fixed beforehand for equal paths. In 15 nonmagnetic compounds at room temperature, two of them silicides and none an aluminide, the main method's differed from the measured ones by a median 59%, with one sign wrong, and 5 of 14 elements' signs were wrong too. For equal times the compounds' differed by 57%, with no sign wrong. With the phonons' own scattering they differed by 39%, with no sign wrong, in the 14 that gave a value. Most of the measurements are of films or were read off figures, and three doubtful ones were left out. Other studies of three of our worst misses, which we looked for only afterwards, differ from those used by up to tenfold and lie nearer to ours, so these figures may overstate our errors up to twofold.", "doubts": ["Some of these results are doubtful; see the notes after them."], "with_the_phonons'_scattering": "Its phonons weren't calculated, so its stability is unchecked too.", "Hall_coefficient_at_295_K_for_assumed_scattering_1e-10_m3_C": {"r²SCAN": {"equal_mean_free_paths": {"field along a": 3.74, "field along b": 0.483, "field along c": -3.51, "mean": 0.238}, "equal_relaxation_times": {"field along a": 5.49, "field along b": 0.195, "field along c": -0.977, "mean": 1.57}}, "PBEsol": {"equal_mean_free_paths": {"field along a": 3.03, "field along b": 0.663, "field along c": -4.69, "mean": -0.333}, "equal_relaxation_times": {"field along a": 7.34, "field along b": 0.607, "field along c": -1.55, "mean": 2.13}}, "LAK": {"equal_mean_free_paths": {"field along a": 3.5, "field along b": 0.41, "field along c": -2.42, "mean": 0.498}, "equal_relaxation_times": {"field along a": 5.23, "field along b": 0.073, "field along c": -0.203, "mean": 1.7}}, "HSE06": {"equal_mean_free_paths": {"field along a": 5.36, "field along b": -0.085, "field along c": -1.27, "mean": 1.33}, "equal_relaxation_times": {"field along a": 5.61, "field along b": -0.563, "field along c": -0.445, "mean": 1.53}}, "r²SCAN with spin–orbit coupling": {"equal_mean_free_paths": {"field along a": 4.59, "field along b": -1.69, "field along c": -2.52, "mean": 0.13}, "equal_relaxation_times": {"field along a": 5.1, "field along b": -2.08, "field along c": -0.697, "mean": 0.773}}}, "its_mean_for_equal_paths": {"sign": "The methods disagree on its sign.", "range_across_methods_1e-10_m3_C": 1.66, "as_percent_of_their_mean_size": 330.0, "equal_times_give_the_opposite_sign_in": ["PBEsol"]}, "from_that_mean": {"LAK": {"sign": "as of holes", "Hall_density_1e22_per_cm3": 12.5, "Hall_density_per_atom": 3.43, "Hall_mobility_for_each_nm_of_path_cm2_V_s": 0.248}, "HSE06": {"sign": "as of holes", "Hall_density_1e22_per_cm3": 4.67, "Hall_density_per_atom": 1.28, "Hall_mobility_for_each_nm_of_path_cm2_V_s": 0.686}}, "by_band_in_r²SCAN_for_equal_paths": {"about": "The bands near the Fermi level, upwards in energy, but for those with next to no part. Two that a screw axis sticks together on a face of the zone count as one.", "bands": [{"percent_of_the_conductivity": 19.2, "part_of_the_mean_Hall_coefficient_1e-10_m3_C": 7.18}, {"percent_of_the_conductivity": 80.8, "part_of_the_mean_Hall_coefficient_1e-10_m3_C": -6.95}]}, "magnetoresistance": {"about": "The rise of the resistivity in a field, in % and to no finer than 0.001, for equal paths. It depends only on the field times the path. A mean is over fields and currents along x, y and z. These values have no lab check.", "transverse_mean": {"r²SCAN": {"100 T nm": 3.8, "1000 T nm": 85.0}, "PBEsol": {"100 T nm": 4.0, "1000 T nm": 86.0}, "LAK": {"100 T nm": 3.6, "1000 T nm": 81.0}, "HSE06": {"100 T nm": 3.7, "1000 T nm": 83.0}, "r²SCAN with spin–orbit coupling": {"100 T nm": 3.2, "1000 T nm": 82.0}}, "longitudinal_mean": {"r²SCAN": {"100 T nm": 1.7, "1000 T nm": 22.0}, "PBEsol": {"100 T nm": 1.7, "1000 T nm": 22.0}, "LAK": {"100 T nm": 1.6, "1000 T nm": 20.0}, "HSE06": {"100 T nm": 1.6, "1000 T nm": 21.0}, "r²SCAN with spin–orbit coupling": {"100 T nm": 1.3, "1000 T nm": 17.0}}, "in_r²SCAN_at_100_T_nm": {"field along x": {"current along x": 1.8, "current along y": 5.3, "current along z": 1.8}, "field along y": {"current along x": 5.2, "current along y": 1.7, "current along z": 3.0}, "field along z": {"current along x": 2.8, "current along y": 4.8, "current along z": 1.5}}}, "Fermi_surface": {"r²SCAN": {"rho_lambda_1e-16_ohm_m2": {"along a": 16.3, "along b": 42.6, "along c": 15.0, "mean": 19.8}, "mean_speed_1e5_m_s": 7.01, "ballistic_conductance_1e15_S_m2": {"(001)": 0.46, "(100)": 0.434, "(010)": 0.212, "(110)": 0.433, "(101)": 0.418, "(011)": 0.454, "(111)": 0.415}}, "PBEsol": {"rho_lambda_1e-16_ohm_m2": {"along a": 16.4, "along b": 38.2, "along c": 14.7, "mean": 19.4}, "mean_speed_1e5_m_s": 6.54, "ballistic_conductance_1e15_S_m2": {"(001)": 0.467, "(100)": 0.433, "(010)": 0.23, "(110)": 0.433, "(101)": 0.424, "(011)": 0.462, "(111)": 0.421}}, "LAK": {"rho_lambda_1e-16_ohm_m2": {"along a": 16.2, "along b": 43.6, "along c": 15.5, "mean": 20.1}, "mean_speed_1e5_m_s": 7.03, "ballistic_conductance_1e15_S_m2": {"(001)": 0.449, "(100)": 0.434, "(010)": 0.208, "(110)": 0.432, "(101)": 0.41, "(011)": 0.443, "(111)": 0.407}}, "HSE06": {"rho_lambda_1e-16_ohm_m2": {"along a": 15.8, "along b": 45.5, "along c": 14.5, "mean": 19.5}, "mean_speed_1e5_m_s": 8.03, "ballistic_conductance_1e15_S_m2": {"(001)": 0.472, "(100)": 0.445, "(010)": 0.201, "(110)": 0.443, "(101)": 0.427, "(011)": 0.466, "(111)": 0.424}}, "r²SCAN with spin–orbit coupling": {"rho_lambda_1e-16_ohm_m2": {"along a": 18.1, "along b": 45.8, "along c": 15.9, "mean": 21.4}, "mean_speed_1e5_m_s": 6.63, "ballistic_conductance_1e15_S_m2": {"(001)": 0.428, "(100)": 0.394, "(010)": 0.199, "(110)": 0.394, "(101)": 0.386, "(011)": 0.422, "(111)": 0.383}}}, "at_0_K": {"Hall_coefficient_1e-10_m3_C": {"r²SCAN": {"equal_mean_free_paths": {"field along a": 2.47, "field along b": 1.02, "field along c": -3.7, "mean": -0.069}, "equal_relaxation_times": {"field along a": 5.61, "field along b": 0.11, "field along c": -0.956, "mean": 1.59}}}, "largest_change_of_a_component_with_finer_meshes_and_sheets_in_r²SCAN": {"equal_mean_free_paths": {"1e-10_m3_C": 0.006, "percent_of_the_largest_component": 0.2}, "equal_relaxation_times": {"1e-10_m3_C": 0.007, "percent_of_the_largest_component": 0.1}}}, "copper_calculated_likewise": {"Hall_coefficient_at_295_K_1e-10_m3_C": {"with_the_phonons'_scattering": {"r²SCAN": -0.399, "PBEsol": -0.389, "RPBE": -0.477}, "equal_mean_free_paths": {"r²SCAN": -0.357, "PBEsol": -0.358, "LAK": -0.35, "HSE06": -0.375}, "equal_relaxation_times": {"r²SCAN": -0.452, "PBEsol": -0.453, "LAK": -0.444, "HSE06": -0.472}}, "transverse_magnetoresistance_at_100_T_nm_percent": {"r²SCAN": 0.027, "PBEsol": 0.027, "LAK": 0.027, "HSE06": 0.028}}, "structure_in_r²SCAN": {"conventional_cell": {"lengths_A": [4.8329, 19.461, 4.6597], "angles_deg": [90.0, 90.0, 90.0]}, "primitive_vectors_A": [[2.4165, -9.7305, 0.0], [2.4165, 9.7305, 0.0], [0.0, 0.0, 4.6597]], "fractional_sites": [["Ba", 0.8914, 0.1086, 0.25], ["Ba", 0.1086, 0.8914, 0.75], ["Cu", 0.6795, 0.3205, 0.25], ["Cu", 0.3205, 0.6795, 0.75], ["Sn", 0.5432, 0.4568, 0.25], ["Sn", 0.4568, 0.5432, 0.75], ["Sn", 0.2504, 0.7496, 0.25], ["Sn", 0.7496, 0.2504, 0.75]]}, "notes_on_the_results": {"doubts": ["In HSE06 the program warned of a possible lower state, with a gap or unpaired spins, though true metals can get that warning too. None was searched for.", "In r²SCAN its bands' parts of the mean Hall coefficient for equal paths nearly cancel, so unequal scattering could change even its sign.", "In r²SCAN its ρλ differs 2.8-fold between directions, so a polycrystal's Hall coefficient can lie far from this mean."]}, "run_times": ["r²SCAN relaxation of the crystal, with a search for lower electronic states, in our DFT code (8 atoms): 160 s on 32 vCPUs (AMD EPYC).", "r²SCAN Fermi sheets at 295 K, with their orbits in a magnetic field, in our DFT code, in which at least one calculation stopped for want of memory: 86 s on 16 vCPUs (Intel Xeon).", "r²SCAN Fermi sheets at 295 K, with their orbits in a magnetic field, in our DFT code (8 atoms): 151 s on 16 vCPUs (Intel Xeon).", "r²SCAN Fermi sheets at 0 K, with their orbits in a magnetic field, in our DFT code, 2 runs (8 atoms): 52 to 104 s each on 16 vCPUs (AMD EPYC, Intel Xeon).", "PBEsol Fermi sheets at 295 K, with their orbits in a magnetic field, in our DFT code, in which at least one calculation stopped for want of memory: 93 s on 16 vCPUs (Intel Xeon).", "PBEsol Fermi sheets at 295 K, with their orbits in a magnetic field, in our DFT code (8 atoms): 288 s on 16 vCPUs (Intel Xeon).", "LAK Fermi sheets at 295 K, with their orbits in a magnetic field, in our DFT code, in which at least one calculation stopped for want of memory: 143 s on 16 vCPUs (Intel Xeon).", "LAK Fermi sheets at 295 K, with their orbits in a magnetic field, in our DFT code (8 atoms): 92 s on 16 vCPUs (AMD EPYC).", "HSE06 Fermi sheets at 295 K, with their orbits in a magnetic field, in our DFT code, in which at least one calculation stopped for want of memory: 193 s on 16 vCPUs (Intel Xeon).", "HSE06 Fermi sheets at 295 K, with their orbits in a magnetic field, in our DFT code (8 atoms): 187 s on 16 vCPUs (Intel Xeon).", "r²SCAN with spin–orbit coupling Fermi sheets at 295 K, with their orbits in a magnetic field, in our DFT code, in which at least one calculation stopped for want of memory: 619 s on 16 vCPUs (Intel Xeon).", "r²SCAN with spin–orbit coupling Fermi sheets at 295 K, with their orbits in a magnetic field, in our DFT code (8 atoms): 284 s on 16 vCPUs (Intel Xeon).", "r²SCAN Fermi sheets at 295 K, for the sum over their triangles, in our DFT code (8 atoms): 472 s on 16 vCPUs (Intel Xeon).", "PBEsol Fermi sheets at 295 K, for the sum over their triangles, in our DFT code (8 atoms): 39 s on 16 vCPUs (AMD EPYC).", "LAK Fermi sheets at 295 K, for the sum over their triangles, in our DFT code (8 atoms): 87 s on 16 vCPUs (Intel Xeon).", "HSE06 Fermi sheets at 295 K, for the sum over their triangles, in our DFT code (8 atoms): 129 s on 16 vCPUs (AMD EPYC).", "r²SCAN with spin–orbit coupling Fermi sheets at 295 K, for the sum over their triangles, in our DFT code (8 atoms): 150 s on 16 vCPUs (AMD EPYC)."]}